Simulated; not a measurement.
{"property": "adsorption energy", "adsorbate": "benzaldehyde", "adsorbate_name": "benzaldehyde", "adsorbate_formula": "C7H6O", "surface": "bare Cu(111)", "series": ["Adsorption of aldehydes and ketones on bare Cu(111), changing the groups on the carbonyl", "Adsorption of substituted benzenes on bare Cu(111), changing the substituent", "Adsorption of benzaldehyde on the close-packed faces of bare metals, changing the metal", "Adsorption of benzaldehyde on the metals, nitrides and oxides that meet in selective deposition, changing the surface"], "definition": "The energy of the slab with one adsorbate, less those of the relaxed clean slab and the free adsorbate, so that a negative one means binding. It has no zero-point, thermal or spin–orbit term.", "method": "Plane-wave PAW DFT, with a dipole correction and Gaussian smearing of 0.2 eV, extrapolated to none. r²SCAN+rVV10 relaxed the slabs at a cutoff of 570 eV with a shifted 2×2 mesh, and their energies are single points with a shifted 4×4 mesh. rev-vdW-DF2 and vdW-DF2 each relaxed the lowest structure and its references again, with no search of its own (so a looser form may be lower in it) and with the slab scaled to its own lattice, at 510 eV (570 for vdW-DF2). The free adsorbate is in a box, at Γ with 0.01 eV of smearing, relaxed from a conformer that the learned potential OrbMol chose. The DFT code's cutoffs are the middle of a smooth edge, and its single points have its search for lower electronic states. The slab's runs have no spin.", "slab": "The slab was cut from the bulk crystal, with 4 atomic layers. The lowest 2 are held at the bulk's places. Its cell has 64 Cu, and one adsorbate on one side, which is 1.14 per nm².", "search": "The learned potential PET-MAD with D3 and another learned potential proposed poses from 240 starts and 64 further moves. DFT took a few steps in 8 trials, and went on to relax 4. The search was for the whole molecule, and didn't look for its reactions, whose products may lie much lower. Starts were put in contact, so a barrier may lie between the gas and a structure here.", "known_errors": "Against 16 measured energies of NH₃ and small organic molecules on Cu, Ag, Au and Pt, r²SCAN+rVV10 failed our check. It missed them by 0.22 eV on average (31% of their mean), always binding too strongly, and changes between like cases by 0.22 eV (42%). The other methods' errors in the energies were 11% in rev-vdW-DF2, 34% in vdW-DF2 and 55% in RPBE (4 cases). Against the RPA on its own structures, on Cu, Ru, Mo and TiN, r²SCAN+rVV10 bound molecules more strongly by 0.42 eV on average (44%, in 38 cases), and atoms and radicals by 0.45 eV (12%, in 17). rev-vdW-DF2 did so by 21% and 13%. In 70 random cases, two searches that were at least as thorough as this one differed by over 0.05 eV in five (by up to 1.2 eV, or about 50%), and in a sixth only one of them found a minimum with the molecule whole. So a lower structure is missed in a few per cent or more. In 25 cases, 1.3 to 2 times the area moved the energy by 0.02 eV on average (1%), and 0.19 at most. On ten metallic faces two more held layers moved CO's and O's energies by 0.06 eV on average (2%), and by 0.13 at most.", "adsorption_energy_eV": {"r²SCAN+rVV10": -1.08, "rev-vdW-DF2": -0.64, "vdW-DF2": -0.54}, "agreement": "The 3 functionals agree on the sign. They span 0.54 eV, or 50% of r²SCAN+rVV10's value.", "log10_of_the_desorption_rate_per_s": {"about": "Only an estimate, which takes the binding energy for the barrier. Its prefactor of 1e16 per second is assumed, and could be off by two or three powers of ten. Each 0.1 eV of error in the energy is about another, and r²SCAN+rVV10 mostly binds too strongly, so the true rate is probably higher, and may lie outside the range. A reaction may come first.", "150 °C": {"r²SCAN+rVV10": 3, "range_over_the_functionals": [3, 10]}, "300 °C": {"r²SCAN+rVV10": 7, "range_over_the_functionals": [7, 11]}}, "in_r²SCAN+rVV10": {"geometry": {"about": "A bond here is a distance within 0.4 Å of the sum of two covalent radii, or 0.3 Å with H.", "binding": "Its O is bonded to 1 Cu of the surface; 3 of its C are each bonded to 1 Cu of the surface.", "bonds_to_the_surface": {"adsorbate O (which had bonds to 1 C) to surface Cu": {"ang": [2.04], "bond_index_ICOBI": [0.16]}, "adsorbate C (which had bonds to 3 C) to surface Cu": {"ang": [2.17], "bond_index_ICOBI": [0.11]}, "adsorbate C (which had bonds to 2 C and 1 H) to surface Cu": {"ang": [2.22, 2.28], "bond_index_ICOBI": [0.12, 0.11]}}, "height_of_its_lowest_O_over_the_outermost_Cu_ang": 2.13, "its_most_changed_bonds_free_and_adsorbed_ang": {"C–O": [[1.209, 1.274]], "C–C": [[1.395, 1.434], [1.397, 1.432], [1.473, 1.442], [1.394, 1.419]]}, "largest_move_in_the_slab_but_for_H_ang": {"Cu": 0.13}, "shortest_distance_to_its_periodic_images_ang": 4.32}, "parts_of_the_energy_eV": {"straining_the_slab": 0.15, "straining_the_adsorbate": 0.38, "between_its_periodic_images_without_the_slab": -0.04, "joining_the_two_in_those_shapes": -1.57}, "rVV10's_term_within_the_whole_eV": -0.76, "bader_charges_e": {"net_on_the_adsorbate's_atoms": -0.6, "at_its_closest_bonds_before_and_after": {"adsorbate O (which had bonds to 1 C)": [-1.16, -1.19], "adsorbate C (which had bonds to 3 C)": [-0.03, -0.1], "adsorbate C (which had bonds to 2 C and 1 H)": [0.0, -0.09], "surface Cu": [-0.03, 0.21]}}, "dipole_of_the_free_adsorbate_debye": 3.53, "work_function_clean_and_covered_eV": [4.93, 3.94], "d_band_centre_of_the_clean_site_from_the_fermi_level_eV": {"Cu": -2.6}, "structure": {"about": "In Å, from the slab's nearest atom, with z along the outward normal.", "cell_ang": [[10.07, 0.0, 0.0], [-5.035, 8.721, 0.0], [0.0, 0.0, 27.0]], "adsorbate": ["O 0.27 -0.21 2.01", "C 1.31 -0.94 2.04", "C 1.28 -2.38 2.05", "C 2.48 -3.16 2.14", "C 2.43 -4.55 2.23", "C 1.17 -5.22 2.22", "C -0.02 -4.47 2.17", "C 0.02 -3.07 2.04", "H 2.30 -0.47 2.23", "H 3.43 -2.64 2.26", "H 3.33 -5.11 2.43", "H 1.14 -6.29 2.42", "H -0.97 -4.97 2.35", "H -0.88 -2.48 2.18"], "nearest_atoms_of_the_slab": ["Cu 0.00 0.00 0.00", "Cu 1.33 -2.19 -0.11", "Cu -0.04 -4.42 -0.05", "Cu 2.62 -4.42 -0.04", "Cu -1.27 -2.23 -0.15", "Cu 2.58 -0.03 -0.13", "Cu 3.86 -2.21 -0.16", "Cu 1.28 -6.58 -0.11", "Cu -2.53 -4.41 -0.16", "Cu -1.25 -6.60 -0.16", "Cu 3.82 -6.58 -0.16", "Cu 5.10 -4.40 -0.15", "Cu 1.30 2.16 -0.13", "Cu -2.51 -0.04 -0.13", "Cu 5.08 -0.04 -0.13", "Cu -3.75 -2.21 -0.13"]}}, "as_the_other_functionals_relaxed_it": {"rev-vdW-DF2": {"lattice_longer_by_percent": 1.3, "binding": "Its O is bonded to 1 Cu of the surface.", "bond_from_its_O_to_Cu_ang": 2.2}, "vdW-DF2": {"lattice_longer_by_percent": 5.4, "binding": "No atom of it is within bonding distance of the surface, and it has no ordinary hydrogen bond.", "distance_from_its_O_to_Cu_ang": 3.26}}, "orbital_levels_from_the_vacuum_eV": {"about": "An empty level within 1.2 eV of the vacuum is left out.", "r²SCAN+rVV10": {"free_adsorbate": {"highest_filled": -6.21, "lowest_empty": -2.72}}}, "runs_below": "They are those on the slab with its adsorbate, and any that ran out of memory. The references' had like inputs, and are left out with their warnings. The first steps were stopped after six on purpose, which the DFT code can call a failure.", "run_times": ["relaxations with a learned potential, and not DFT (78 atoms): 29 s on one shared H100.", "search for poses with the learned potential PET-MAD-S 1.6.0 and D3 (78 atoms): 1,216 s on 16 vCPUs (AMD EPYC).", "r²SCAN+rVV10 first steps from several poses in the DFT code, 2 runs (78 atoms): 797 to 861 s each on 8 vCPUs (AMD EPYC).", "r²SCAN+rVV10 relaxation, 4 runs (78 atoms): 505 to 927 s each on 8 vCPUs (AMD EPYC).", "r²SCAN+rVV10 single point (78 atoms): 583 s on 16 vCPUs (AMD EPYC).", "rev-vdW-DF2 relaxation (78 atoms): 916 s on 8 vCPUs (AMD EPYC).", "rev-vdW-DF2 single point (78 atoms): 105 s on 16 vCPUs (AMD EPYC).", "vdW-DF2 relaxation (78 atoms): 586 s on 8 vCPUs (AMD EPYC).", "vdW-DF2 single point (78 atoms): 125 s on 16 vCPUs (AMD EPYC)."]}